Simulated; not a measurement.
{"formula": "Fr2PdI2Cl4", "space_group": "I4/mmm", "property": "spin–orbit splittings at the band edges", "method": {"name": "r²SCAN with spin–orbit coupling", "program": "dft", "known_error": "In our tests on 11 semiconductors with no atom heavier than tellurium, r²SCAN's split-off energies were typically 5% under the measured ones (in Carrier and Wei, arXiv:cond-mat/0403409), while its gaps are usually too narrow, and its spin splittings have had only one test against measurement (Sakano et al., arXiv:1205.3005)."}, "notes": ["The bands, and so the gap, were made self-consistent with spin–orbit coupling, with no atom moved.", "The crystal has an inversion, which with time reversal keeps every level twofold, so no band's spins are split.", "Coordinates of k are in the reciprocal axes of the conventional cell.", "The remaining notes are on the crystal's structure and ground state.", "Nearly all the compounds of Fr from which the hull is built are copies of like elements' compounds, so a missing competing phase is likelier than usual.", "With spin–orbit coupling a gap in r²SCAN+rVV10 is usually too narrow, so it needn't be nearer the real one than the gap without."], "caution": "The crystal's structure or ground state is in some doubt; see the notes after the results.", "structure": {"cell": {"a": 8.172, "c": 8.862}, "sites": [["Fr", "4d", 0, 0.5, 0.25], ["Pd", "2a", 0, 0, 0], ["I", "4e", 0, 0, 0.3401], ["Cl", "8h", 0.2004, 0.2004, 0]], "relaxed_in": "r²SCAN+rVV10", "starting_structure": "a guess, made by putting other elements into another crystal's structure, with its cell estimated from like compounds, by learned potentials and a fit to DFT's volumes"}, "values": {"r²SCAN_gap_without_the_coupling_eV": 0.97, "r²SCAN_gap_with_the_coupling_eV": 0.74, "valence_top_at": "Γ", "conduction_bottom_at": "zone-boundary point k = (0, 0, 1)", "valence_spin_splitting_meV": 0, "valence_spin_splitting_coefficient_α_eV_Å": 0, "conduction_spin_splitting_meV": 0, "conduction_spin_splitting_coefficient_α_eV_Å": 0}, "ground_state": {"method": "r²SCAN+rVV10", "program": "dft", "energy_above_hull_meV_per_atom": 0, "magnetic_order": "none"}, "notes_on_the_results": {"notes": ["Without the coupling, the valence edge at Γ has three levels within 168 meV. With it, the second pair of levels there lies 236 meV lower than the first, and the third 725 meV lower. The closest fit to one threefold level has a split-off energy of 592 meV. That doesn't count as a value, since the fit misses one of the levels by 68 meV.", "Without the coupling, the conduction edge isn't a threefold level that lies clear of the other bands, so it gets no split-off energy.", "The remaining notes are on the crystal's structure and ground state.", "In our tests on compounds of Rh, Ir, Pd, Pt or Au with oxygen or a halogen, so narrow a gap in r²SCAN+rVV10 was typically 45 to 65% narrower than HSE06's, which may itself be too wide."]}, "run_times": {"this_property": ["r²SCAN single point, 2 runs (9 atoms): 17 s (32 k-points) and 24 s (5×5×5 k-mesh) on 4 vCPUs (Intel Xeon).", "r²SCAN single point with band energies, 6 runs (9 atoms, 32 k-points): from 18 s (bands at 15 k-points) to 33 s (bands at 38 k-points) on 4 vCPUs (Intel Xeon), summing to 2.2 min.", "r²SCAN+SOC single point with band energies (9 atoms, 32 k-points, with a search for the band edges over many further k-points): 2.0 min on 16 vCPUs (Intel Xeon).", "Together these used 43 vCPU-minutes."]}}